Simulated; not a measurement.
{"formula": "Ni4ZnGa3", "space_group": "P4/mmm", "property": "plasma frequency and Fermi velocity", "method": {"name": "r²SCAN", "program": "The DFT code and BoltzTraP2 26.3.1", "known_error": "In our tests on 28 metals, its plasma frequencies missed the measured ones by 13% in the median and were mostly too high, most of all in the magnets Fe and FeSn, at 1.7 and 2.6 times the measured."}, "notes": ["BoltzTraP2 interpolated the bands from 3519 irreducible k-points. The sums over the Fermi surface are at 300 K, without spin–orbit coupling. The plasma frequency is Drude's, unscreened. All electrons are taken to have one mean free path λ, which isn't calculated. Correlations that make electrons heavier are left out."], "structure": {"cell": {"a": 4.056, "c": 5.753}, "sites": [["Ni", "4i", 0, 0.5, 0.2535], ["Zn", "1a", 0, 0, 0], ["Ga", "1b", 0, 0, 0.5], ["Ga", "1c", 0.5, 0.5, 0], ["Ga", "1d", 0.5, 0.5, 0.5]], "relaxed_in": "r²SCAN", "starting_structure": "a calculated one from the Alexandria database"}, "values": {"plasma_frequency_eV": 6.82, "rms_fermi_velocity_1e5_m_per_s": 6.79, "resistivity_times_mean_free_path_1e-16_ohm_m2": 7.34, "lowest_plasma_frequency_eV": 6.77, "highest_plasma_frequency_eV": 6.85, "resistivity_times_mean_free_path_along_best_axis_1e-16_ohm_m2": 7.23, "resistivity_times_mean_free_path_along_worst_axis_1e-16_ohm_m2": 7.58}, "ground_state": {"method": "r²SCAN", "program": "dft", "energy_above_hull_meV_per_atom": 23, "magnetic_order": "none"}, "notes_on_the_results": {"notes": ["The plasma frequency is 6.85 eV in the ab plane and 6.77 along c, with a root mean square of 6.82. On their own k-mesh, these sums have 0.46 states per eV and atom at the Fermi level.", "The resistivity times λ is 7.23 × 10⁻¹⁶ Ω m² in the ab plane and 7.58 along c, with a harmonic mean of 7.34."]}, "run_times": {"this_property": ["r²SCAN single point with band energies, 2 runs (8 atoms, 490 k-points): 15 s (bands at 205 k-points) and 17 s (bands at 90 k-points) on 4 vCPUs (AMD EPYC).", "r²SCAN single point with band energies, 9 runs (8 atoms, 490 k-points): from 5 s (bands at 486 k-points) to 16 s (bands at 1,173 k-points) on 16 vCPUs (AMD EPYC), summing to 1.8 min.", "BoltzTraP2, band interpolation and Boltzmann transport, 4 runs (8 atoms, 6 bands): from 7 s (90 irreducible k-points) to 13 s (1,305 irreducible k-points) on 4 vCPUs (AMD EPYC), summing to 37 s.", "BoltzTraP2, band interpolation and Boltzmann transport (8 atoms, 6 bands, 3,519 irreducible k-points): 59 s on 32 vCPUs (AMD EPYC).", "Together these used 64 vCPU-minutes."]}}